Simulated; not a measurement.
{"film": "amorphous In–Ga–Zn oxide (In:Ga:Zn = 1:3:6)", "defect": "one added F", "series": "Added F atoms in amorphous In–Ga–Zn oxide (In:Ga:Zn = 1:3:6), from site to site", "method": "Plane-wave PAW DFT in our DFT code, at the one k-point (¼, ¼, ¼) and at the film's own fixed lattice. r²SCAN found the structures, with the middle of a smooth cutoff at 330 eV in the searches and then at 540 eV. HSE06, DD-PBE0 and HISS are single points at those structures, at 510 eV. DD-PBE0 has 1/ε∞ = 0.288 of exact exchange, by the film's calculated ε∞, and HISS is a double range-separated hybrid. An even number of electrons was relaxed without spin, and then tested for a lower magnetic state in r²SCAN, but not in the hybrids. \"HSE06, relaxed\" is no single point, but has each structure converged again in HSE06. At each charge DFT relaxed starting structures about the site. Where a first round of those gave a form of the wanted sort, with an even number of electrons, a learned potential proposed more. The lowest form of that sort was taken, which needn't be the lowest in the cell. Where hops were searched, it then settled, step by step, into any lower minimum that it reaches with its charge kept, either over less than 0.2 eV or, if that minimum is no hop away, by a way no higher than its lowest hop. The film wasn't annealed about it. Only the ion F⁻ was searched, between the film's atoms or in the place of an O that it pushes out. The first starts lay within about 3.5 Å of the chosen O, and were followed wherever they relaxed to. A formation energy has the Fermi level at the same method's conduction edge, counts F from ½F₂ at rest, and has Kumagai and Oba's correction for a charge's images. The edges are from a 2×2×2 mesh through Γ. Electrons that spread over more than a quarter of the atoms are the band's, and give no value. Atoms' charges and spins, lengths and harmonic wavenumbers are r²SCAN's, the last with all but the defect's own atoms held. A free energy adds the ideal gases, those atoms' modes and an O₂'s spin states, less the chosen O's three modes for each O of the film that those atoms include or replace, and no other change in the film's vibrations or edges. To see whether the glass itself had relaxed, each of r²SCAN's forms was undone and relaxed, which can miss a gain. A form one hop away wasn't, and may include one. It's the end of a hop that was recorded, and others may end lower. In, Ga and Zn count as bonded to O, F or N within 2.65, 2.35 and 2.5 Å, and to Cl within 0.35 more. Two anions are bonded within 2.1 Å, or 2.3 with Cl. A metal's count of O leaves out an added O₂. Its bond to O is broken or made if it passes that length by 0.15 Å on both sides. Coordinates are in Å from the middle of the defect's anions, or from the O that has most of a lone hole, as are a form's distances to the chosen site and to other forms. The film's change leaves out any atom that is added or taken out, with its bonds.", "film's_making": "The film is modelled by 8 cubic, periodic and stoichiometric cells of 154 atoms, with no surface and no hydrogen of their own. A learned potential cooled each from a melt, at 10 K/ps from 1,900 to 700 K, at no pressure. r²SCAN relaxed the cells to zero pressure, though a cube keeps a shear stress of about 1 GPa, and aged them: it put a vacancy (neutral, and +2) or a proton at each O, or a hydride beside each metal atom, relaxed, undid that and relaxed again, and kept any form that was over 0.04 eV lower with no O–O or metal–metal bond. A wider search can still find lower ones. A sputtered or ALD film isn't made so, and its structure may differ.", "known_errors": "At 30 sites of ten such defects in three compositions, r²SCAN's search was repeated with up to twice the starts and other random shakes. Of their 55 forms, 51 kept their energy within 0.05 eV. The other four differed by 0.3 to 0.5 eV (20 to 35% of r²SCAN's mean gap), two each way, so a search can miss a lower form. In cells four times as large, relaxed again in r²SCAN at the lower cutoff and with no new search, 55 formation energies moved by 0.13 eV, and 39 levels by 0.12 (root mean squares; both about 9% of that gap). Those of charged added O, of two holes and of two trapped electrons moved by up to 0.5. At the same structures, 16 r²SCAN levels differed in VASP by 0.04 eV, and 47 formation energies by 0.08 (root mean squares; 3 and 6% of that gap).", "lab_check": "No energy or level of this defect in an amorphous film was compared with a measurement, so those and their trends with composition are unchecked. In crystals, the enthalpies of making ZnF₂ and GaF₃ from their metals' oxides and F₂, with O₂ given off, were compared with measured ones, at 298 K and with r²SCAN's harmonic modes. HSE06's were 2.5% off (0.05 eV for each F; a root mean square), within our bar of 0.2 eV, r²SCAN's and DD-PBE0's 3%, and HISS's 6%. HSE06's gap of amorphous InGaZnO₄ is 21% under measured ones, and DD-PBE0's and HISS's are 8 to 9% over.", "cell": {"atoms": "In7 Ga21 Zn42 O84", "side_Å": 12.53, "film's_density_g/cm³": 5.44}, "site": "cell 3, site 120, an O that was chosen at random, apart from its cell's others", "cell's_gap_eV": {"r²SCAN": 1.51, "HSE06": 2.72, "DD-PBE0": 3.8, "HISS": 3.64, "HSE06, relaxed": 2.77}, "calculated_static_permittivity_in_the_correction": 11.7, "charges": [{"charge": "−1", "starting_structures": "45", "it_is": "a fluoride ion", "its_anions": [{"atom": "F", "its_metals_(and_how_many_O_each_has)": "Ga at 1.99 Å (4 O), Zn at 2.00 Å (4 O)", "Bader_charge_e": -0.8}], "from_the_chosen_site_Å": 4.17, "film's_change": {"furthest_move": "Zn by 0.78 Å", "move_over_0.5_Å": "3 Zn", "bonds_broken": "2 Zn–O", "bonds_made": "3 Zn–O"}, "atoms_within_3.5_Å_xyz": "F 0.00 0.00 0.00; Ga 0.13 -1.99 0.03; Zn -0.38 1.50 1.27; O 0.57 -1.63 -1.92; O 0.58 -1.73 1.83; O -1.91 -0.02 1.97; O -1.70 -2.17 -0.13; O 2.41 0.93 -1.20; Ga -2.72 -0.75 0.45; O -1.03 2.72 -0.13; Ga 2.35 -0.85 -1.66; O 1.27 2.68 1.20; Ga -0.88 -1.29 2.87; O -3.24 0.53 -0.70; Ga -0.70 -0.90 -3.16", "its_own_atoms'_wavenumbers_cm⁻¹": [396, 289, 166], "formation_energy_eV": {"r²SCAN": -3.33, "HSE06": -3.31, "DD-PBE0": -3.78, "HISS": -3.82, "HSE06, relaxed": -3.32}, "of_which_the_images'_correction_in_r²SCAN_eV": 0.12, "to_add_for_a_free_energy_eV": {"against": "1 bar of F₂", "100 °C": 0.32}}], "note_on_the_runs": "A run of rough relaxations has up to four, with the time of all and the steps of the longest.", "run_times": ["rough r²SCAN relaxations of a search, in our DFT code, 13 runs (154 to 155 atoms): 88 to 656 s each on 4 vCPUs (AMD EPYC, Intel Xeon).", "relaxations with a learned potential, and not DFT (155 atoms): 5 s on one shared H100.", "r²SCAN relaxation and single point, in our DFT code (155 atoms): 252 s on 8 vCPUs (AMD EPYC 9755).", "single points in HSE06, DD-PBE0, HISS, with the search for lower states, in our DFT code (155 atoms): 37 s on one H100.", "HSE06 relaxation and single point, in our DFT code (155 atoms): 21 s on one H100.", "r²SCAN force constants by finite differences, in our DFT code, 2 runs (154 to 155 atoms): 234 to 283 s each on 8 vCPUs (AMD EPYC, AMD EPYC 9755).", "the molecule F₂ in each method, with its modes, in our DFT code (2 atoms): 238 s on 8 vCPUs (AMD EPYC 9755).", "rough r²SCAN relaxations of a search, in our DFT code (154 atoms): 47 s on 8 vCPUs (AMD EPYC).", "r²SCAN relaxation and single point, in our DFT code (154 atoms): 11 s on one H200.", "single points in HSE06, DD-PBE0, HISS, with the search for lower states, in our DFT code (154 atoms): 47 s on one H200.", "HSE06 relaxation and single point, in our DFT code (154 atoms): 19 s on one H200.", "single points in r²SCAN, HSE06, DD-PBE0, HISS, with the search for lower states, in our DFT code (154 atoms): 92 s on one H200.", "single points in HSE06, with the search for lower states, in our DFT code (154 atoms): 34 s on one H200."]}